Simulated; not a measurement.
{"material": "amorphous SiO₂/largely crystalline HfO₂ with an oxide layer of 75% Li and 25% Pb", "family": "dipole layers between amorphous silica and largely crystalline hafnia", "design": {"dopant": "Li", "codopant": "Pb", "share": 25}, "added_cations_1e14_per_cm2": {"Li": 5.44, "Pb": 1.81}, "method": "Learned potentials made this structure. NEP89 quenched the two films, and PET-MAD relaxed them, and then, with every mass set to 25 u, melted the middle of the stack at 5000 K, held it at 3200 K for 4.5 ps, cooled it to 1400 K in 9 ps and then to 100 K, and relaxed it. r²SCAN at 500 eV (PAW, Γ point, dipole correction) then relaxed it for up to 12 steps, towards 0.12 eV/Å. Atoms tagged 0 stayed where the potentials put them, and those tagged 2 moved as one body. The undoped stacks' and crystalline oxides' values were calculated beforehand in the DFT code, with the same PAW files. A threshold shift is the vacuum step of a blank, which is the same stack with a layer of HfO₂, less this stack's.", "check_against_measurements": "This method missed its check: for six elements, differences between mean shifts were 0.32 V off, where 0.25 was allowed and predicting no change gives 0.44. That supports a large change's direction, and not its size. The other quantities are unchecked. No measured shift was compared for Li. No measured shift was compared for Pb.", "limits": "There is no silicon channel, gate metal or fixed charge, and the layer was put at the interface by hand. The potentials have no explicit long-range electrostatics. PET-MAD's energies favour large dipoles more than r²SCAN's do, so it probably exaggerates differences between layers. The slab's free faces can set its gap. The melt's height is fixed by an assumed volume for each oxide, which the added thickness mostly repeats.", "note": "This is one small glass. Its step scatters from glass to glass by 0.6 to 1.2 V, depending on the layer, so only the mean of many is a prediction. A state's shares are as the DFT code divides it among the atoms, and another division would give other shares.", "zero_of_the_shifts": "The blank only adds HfO₂ to HfO₂, which should shift nothing, yet its vacuum step lies 0.26 ± 0.05 V from that of the stack with no layer, for an unknown cause. So the zero of these shifts is unsure by about that much, and those from the blank were mostly more negative than the measured ones.", "threshold_shift_of_all_cells_V": {"mean": -0.996, "standard_error": 0.079, "cells": 126, "mean_from_the_stack_with_no_layer": -0.726}, "r2SCAN": {"vacuum_step_hafnia_less_silica_eV": -1.125, "slab_gap_eV": 3.825, "highest_filled_state_shares": {"Si": 0.0, "O": 0.95, "Hf": 0.05, "Pb": 0.0, "Li": 0.0}, "lowest_empty_state_shares": {"Si": 0.03, "O": 0.32, "Hf": 0.0, "Pb": 0.65, "Li": 0.0}, "threshold_shift_V": 0.504, "largest_force_left_eV_per_angstrom": 0.116, "dopants": {"Li": {"effective_coordination_number": 3.14, "oxygen_bond_angstrom": 1.971, "share_of_its_oxygens_on_Si": 0.76, "share_of_its_oxygens_on_Hf": 0.47}, "Pb": {"effective_coordination_number": 2.94, "oxygen_bond_angstrom": 2.287, "share_of_its_oxygens_on_Si": 0.5, "share_of_its_oxygens_on_Hf": 0.5}}, "Si_O_Si_bridges": 39, "oxygens_on_one_Si": 19, "O_O_bonds": 0}, "structure_from_the_learned_potentials": {"cell_angstrom": [10.5, 10.5, 28.0], "elements": "Si O O Si Si O O O O Si O O O Si O Si O Si O O O O Si O Si Si Si Si O O Si O O O Si Si Si Si O O O O Si O O O Si O O O O O O O O Si O O O O O O O O O Si O Si O Si O Si O O O Hf O O Hf O Hf Hf Hf O O Hf Hf O Hf O O O Hf O Hf O O O O O Hf Hf O O Hf O Hf O O O O O O Hf Hf O O Hf O O O O O Hf O Hf O O O Hf O Hf O O O Hf Hf O O Hf O O O O Pb O O Li Pb Li Li O O Li Li Li O", "tags": "0111101011101010110111000111001100110100100001010011111111011110001000012122112121212112222112111121222122111121111221221211222222122112121121211111111111111", "positions_angstrom": [[6.169, 8.598, 8.449], [0.908, 9.503, 11.567], [8.632, 4.228, 11.658], [9.9, 9.816, 10.838], [10.165, 1.613, 12.755], [3.147, 6.063, 6.69], [2.84, 4.925, 10.855], [7.966, 6.501, 5.946], [5.494, 7.98, 9.776], [8.467, 7.438, 14.515], [0.237, 2.655, 11.61], [3.481, 0.656, 8.109], [9.435, 0.255, 12.258], [1.668, 5.991, 7.38], [1.788, 6.039, 15.702], [1.436, 3.488, 6.08], [0.865, 7.482, 13.516], [3.562, 10.0, 13.962], [7.749, 8.847, 8.64], [9.184, 2.444, 13.782], [5.04, 0.972, 10.183], [2.012, 7.314, 11.173], [9.06, 3.06, 6.426], [9.16, 4.525, 7.071], [2.323, 1.757, 8.297], [9.957, 3.884, 10.84], [6.511, 5.465, 15.532], [1.733, 5.958, 10.373], [2.502, 4.258, 5.067], [5.231, 5.897, 5.29], [9.095, 8.158, 9.16], [8.49, 6.493, 13.217], [0.892, 1.212, 8.819], [1.892, 6.64, 8.859], [0.646, 6.307, 14.615], [3.723, 2.714, 15.914], [6.396, 6.218, 6.434], [1.669, 8.317, 12.397], [6.425, 4.864, 7.371], [9.197, 1.808, 7.46], [8.435, 9.006, 14.318], [5.918, 7.503, 7.289], [6.14, 3.351, 6.794], [2.119, 2.193, 6.745], [5.834, 2.175, 7.863], [2.989, 2.894, 9.255], [3.899, 4.96, 5.717], [3.081, 8.738, 13.041], [10.445, 3.09, 5.486], [4.702, 3.563, 6.045], [3.46, 6.312, 18.273], [4.092, 2.84, 11.696], [0.332, 4.854, 13.89], [0.31, 5.251, 10.593], [8.909, 8.454, 10.834], [4.898, 1.374, 11.777], [5.171, 4.488, 9.861], [9.647, 3.241, 9.414], [7.493, 2.953, 5.911], [4.966, 5.566, 15.892], [9.772, 6.825, 15.413], [10.485, 9.002, 9.19], [3.726, 0.662, 12.763], [9.209, 6.753, 8.277], [0.376, 6.528, 6.459], [5.028, 0.92, 8.528], [9.268, 0.584, 9.913], [9.854, 1.72, 8.942], [5.696, 10.062, 8.028], [9.309, 6.097, 6.829], [1.32, 4.409, 7.44], [3.853, 3.755, 10.346], [7.267, 10.358, 21.115], [5.156, 2.18, 15.408], [2.013, 2.623, 22.88], [5.517, 3.994, 21.405], [7.165, 6.958, 15.399], [9.28, 4.004, 19.142], [3.769, 6.578, 22.508], [2.098, 3.782, 19.25], [2.017, 3.993, 21.407], [5.221, 0.248, 16.485], [9.016, 9.244, 21.408], [7.04, 10.064, 17.117], [5.519, 5.432, 22.931], [7.297, 0.406, 18.986], [5.241, 5.256, 17.906], [7.265, 7.832, 20.924], [0.269, 6.579, 22.508], [0.264, 7.831, 20.923], [9.016, 7.874, 22.881], [3.716, 3.769, 17.203], [0.419, 2.904, 15.238], [5.518, 0.183, 22.931], [0.22, 2.377, 18.71], [0.561, 3.798, 17.186], [8.69, 6.935, 18.228], [8.961, 1.389, 18.549], [2.014, 7.873, 22.883], [1.939, 1.165, 18.878], [2.016, 9.243, 21.409], [7.268, 6.579, 22.507], [3.761, 7.831, 20.924], [0.59, 1.414, 16.649], [0.267, 1.33, 22.505], [0.267, 10.357, 21.117], [10.378, 8.082, 18.72], [5.825, 6.988, 18.584], [1.998, 8.855, 19.062], [5.625, 9.391, 19.392], [0.263, 2.581, 20.921], [3.899, 9.425, 17.281], [3.41, 1.41, 16.898], [8.732, 4.541, 13.625], [4.077, 8.168, 18.843], [9.017, 0.182, 22.931], [3.76, 2.581, 20.922], [1.938, 10.335, 17.168], [0.268, 5.108, 21.118], [2.017, 0.182, 22.932], [2.464, 10.203, 15.142], [5.514, 2.624, 22.877], [0.212, 9.22, 17.098], [2.023, 5.205, 17.505], [2.019, 5.431, 22.933], [3.767, 1.33, 22.506], [9.014, 2.624, 22.877], [3.767, 5.107, 21.118], [5.514, 7.874, 22.879], [9.017, 3.995, 21.405], [9.2, 4.061, 15.68], [7.268, 1.33, 22.504], [3.766, 10.357, 21.118], [5.54, 1.348, 18.38], [7.121, 4.928, 17.013], [5.516, 9.245, 21.407], [3.722, 2.379, 18.868], [7.262, 2.583, 20.921], [5.233, 3.863, 19.312], [9.24, 5.108, 17.509], [9.018, 5.433, 22.931], [8.855, 9.329, 19.33], [7.268, 5.11, 21.115], [5.017, 9.89, 14.688], [6.003, 6.229, 10.963], [6.276, 1.345, 12.548], [6.818, 4.478, 14.285], [2.571, 2.244, 13.082], [9.11, 10.48, 15.907], [7.552, 10.4, 12.827], [7.399, 6.599, 19.595], [2.526, 3.128, 14.952], [0.518, 6.216, 18.211], [6.262, 2.596, 13.952], [7.205, 8.083, 17.777], [1.753, 8.606, 9.468], [0.915, 1.492, 13.758]]}, "structure_after_r2SCAN": {"cell_angstrom": [10.5, 10.5, 28.0], "elements": "Si O O Si Si O O O O Si O O O Si O Si O Si O O O O Si O Si Si Si Si O O Si O O O Si Si Si Si O O O O Si O O O Si O O O O O O O O Si O O O O O O O O O Si O Si O Si O Si O O O Hf O O Hf O Hf Hf Hf O O Hf Hf O Hf O O O Hf O Hf O O O O O Hf Hf O O Hf O Hf O O O O O O Hf Hf O O Hf O O O O O Hf O Hf O O O Hf O Hf O O O Hf Hf O O Hf O O O O Pb O O Li Pb Li Li O O Li Li Li O", "tags": "0111101011101010110111000111001100110100100001010011111111011110001000012122112121212112222112111121222122111121111221221211222222122112121121211111111111111", "positions_angstrom": [[6.169, 8.598, 8.449], [0.89, 9.632, 11.495], [8.513, 4.35, 11.536], [9.86, 9.882, 10.835], [10.041, 1.75, 12.738], [3.147, 6.063, 6.69], [2.724, 4.942, 10.881], [7.966, 6.501, 5.946], [5.482, 8.009, 9.779], [8.276, 7.65, 14.391], [0.147, 2.786, 11.608], [3.481, 0.656, 8.109], [9.379, 0.355, 12.242], [1.668, 5.991, 7.38], [1.568, 6.286, 15.634], [1.436, 3.488, 6.08], [0.671, 7.7, 13.444], [3.392, 10.163, 13.929], [7.749, 8.847, 8.64], [9.03, 2.633, 13.699], [5.003, 0.996, 10.181], [1.938, 7.375, 11.176], [9.06, 3.06, 6.426], [9.16, 4.525, 7.071], [2.323, 1.757, 8.297], [9.87, 3.976, 10.78], [6.285, 5.689, 15.383], [1.663, 6.013, 10.378], [2.502, 4.258, 5.067], [5.231, 5.897, 5.29], [9.109, 8.176, 9.144], [8.307, 6.688, 13.109], [0.892, 1.212, 8.819], [1.892, 6.64, 8.859], [0.441, 6.525, 14.535], [3.476, 3.056, 15.813], [6.396, 6.218, 6.434], [1.59, 8.434, 12.354], [6.425, 4.864, 7.371], [9.197, 1.808, 7.46], [8.233, 9.221, 14.222], [5.918, 7.503, 7.289], [6.14, 3.351, 6.794], [2.119, 2.193, 6.745], [5.834, 2.175, 7.863], [2.947, 2.911, 9.255], [3.899, 4.96, 5.717], [2.977, 8.848, 13.046], [10.445, 3.09, 5.486], [4.702, 3.563, 6.045], [3.217, 6.673, 18.154], [4.094, 2.945, 11.658], [0.127, 5.084, 13.8], [0.214, 5.349, 10.547], [8.931, 8.491, 10.821], [4.814, 1.446, 11.755], [5.034, 4.616, 9.765], [9.641, 3.254, 9.38], [7.493, 2.953, 5.911], [4.738, 5.81, 15.719], [9.558, 7.047, 15.319], [10.476, 9.03, 9.123], [3.577, 0.781, 12.689], [9.209, 6.753, 8.277], [0.376, 6.528, 6.459], [5.028, 0.92, 8.528], [9.224, 0.606, 9.894], [9.854, 1.72, 8.942], [5.696, 10.062, 8.028], [9.309, 6.097, 6.829], [1.32, 4.409, 7.44], [3.776, 3.834, 10.314], [6.998, 10.774, 21.011], [4.905, 2.501, 15.304], [1.744, 3.039, 22.777], [5.248, 4.41, 21.301], [6.946, 7.189, 15.251], [9.03, 4.387, 19.02], [3.5, 6.994, 22.404], [1.828, 4.17, 19.158], [1.748, 4.409, 21.304], [4.967, 0.601, 16.389], [8.747, 9.66, 21.304], [6.791, 10.403, 16.991], [5.251, 5.848, 22.828], [7.052, 0.719, 18.862], [4.981, 5.618, 17.755], [6.996, 8.248, 20.82], [-0.0, 6.995, 22.404], [-0.005, 8.247, 20.82], [8.748, 8.29, 22.777], [3.46, 4.108, 17.102], [0.21, 3.18, 15.156], [5.25, 0.599, 22.827], [-0.048, 2.736, 18.621], [0.301, 4.132, 17.075], [8.425, 7.321, 18.004], [8.705, 1.742, 18.461], [1.745, 8.289, 22.779], [1.7, 1.549, 18.798], [1.747, 9.659, 21.305], [7.0, 6.995, 22.403], [3.493, 8.247, 20.821], [0.336, 1.729, 16.59], [-0.002, 1.746, 22.402], [-0.002, 10.773, 21.014], [10.098, 8.44, 18.605], [5.58, 7.394, 18.33], [1.727, 9.248, 18.938], [5.352, 9.764, 19.298], [-0.006, 2.997, 20.818], [3.653, 9.799, 17.219], [3.147, 1.755, 16.789], [8.536, 4.731, 13.502], [3.839, 8.527, 18.738], [8.748, 0.598, 22.827], [3.491, 2.997, 20.818], [1.696, 10.656, 17.105], [-0.0, 5.524, 21.014], [1.749, 0.598, 22.828], [2.28, 10.425, 15.074], [5.245, 3.04, 22.773], [-0.042, 9.546, 16.971], [1.751, 5.538, 17.49], [1.751, 5.847, 22.829], [3.498, 1.746, 22.402], [8.745, 3.04, 22.773], [3.498, 5.524, 21.014], [5.246, 8.29, 22.775], [8.748, 4.411, 21.302], [8.949, 4.331, 15.551], [6.999, 1.747, 22.4], [3.497, 10.773, 21.014], [5.28, 1.704, 18.298], [6.877, 5.218, 16.885], [5.247, 9.661, 21.303], [3.491, 2.731, 18.773], [6.993, 2.999, 20.817], [4.958, 4.273, 19.2], [8.986, 5.454, 17.366], [8.749, 5.849, 22.827], [8.604, 9.696, 19.231], [6.999, 5.526, 21.012], [4.836, 10.099, 14.671], [5.948, 6.247, 10.943], [6.169, 1.428, 12.567], [6.608, 4.709, 14.136], [2.4, 2.404, 13.034], [8.885, 10.778, 15.78], [7.454, 10.498, 12.811], [7.121, 7.157, 19.391], [2.297, 3.438, 14.825], [0.249, 6.572, 18.136], [6.004, 2.839, 13.823], [6.906, 8.274, 17.187], [1.733, 8.665, 9.424], [0.753, 1.669, 13.781]]}, "run_times": ["melt and quench of 2 cells with the learned potential PET-MAD, 64 runs (157 atoms): 3,296 to 5,521 s each on 4 vCPUs (AMD EPYC, Intel Xeon).", "r²SCAN relaxation, 126 runs (157 atoms): 100 to 691 s each on 16 vCPUs (AMD EPYC, Intel Xeon).", "HSE06 single point, 4 runs (157 atoms): 333 to 671 s each on 16 vCPUs (AMD EPYC, Intel Xeon)."]}